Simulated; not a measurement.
{"series": "Ti(CH3)CpCl2* + H* → TiCpCl2* + CH4* (Cp is cyclopentadienyl, C5H5), on the clean faces of conductors", "what_changes": "the face", "about": "These values are gathered from the members' own records, and the series may have further members that aren't given here. A pair of members is compared in the methods that have both. The methods disagree on it if two put it in opposite orders, each by more than any stated margin, and it's otherwise too close to tell if one is within that margin. Signs are counted likewise. A percentage is null where the mean size is within the margin. Agreement between methods doesn't show that they're right.", "quantities": [{"quantity": "the reaction's energy, in eV", "methods_and_checks": ["Plane-wave PAW DFT. rev-vdW-DF2 made the structures and vibrations, from starts that learned potentials proposed, and r²SCAN+rVV10, optB88-vdW and RPBE are single points on those structures. optB88-vdW is close kin to rev-vdW-DF2, so their agreement shows little, and RPBE has no dispersion, so it binds large fragments too weakly. A star marks what is adsorbed. Each fragment is alone in its cell on a clean face, where a film that grows is crowded and rough. Energies are electronic, with no zero-point energy unless they say so. Against 9 binding energies of H, O and small molecules on Ru, Rh and Ir, derived from measurements, the mean absolute error was 0.33 eV (29% of the mean size) in rev-vdW-DF2, 0.49 (43%) in r²SCAN+rVV10, 0.33 (29%) in optB88-vdW and 0.29 (25%) in RPBE. In rev-vdW-DF2, all of them were too strong. RPBE's error is mostly that of NH₃ and two alkanes, which it binds too weakly or not at all. In rev-vdW-DF2, 7 differences between them of over 0.2 eV (0.61 on average) were 25% off, and 100% had the right sign. So rev-vdW-DF2 missed our pass mark (0.2 eV and 25%, with differences under 50% off and 85% right in sign). Trends between faces are barely tested. No measured case had a halogen, a precursor or a large ligand, or was on Mo or a compound. In all 26 whole reactions that were checked against tabulated enthalpies (of metal halides, carbonyls and RuO₄), all four methods put the way from the gaseous precursor to the film too far uphill, by a mean 1.6 to 1.9 eV a molecule (47% to 57% of the mean size). Their spread doesn't show this error, and how it's shared among the steps is unknown."], "members": [{"member": "Al₃Ti(110)", "note": "TiCpCl2* has a moment in r²SCAN+rVV10 that differs from rev-vdW-DF2's by over 2 μB, so that energy may include the slab's own magnetism.", "rev-vdW-DF2": -1.14, "r²SCAN+rVV10": -1.35, "optB88-vdW": -1.15, "RPBE": -1.77}, {"member": "γ-TiAl(110)", "note": "TiCpCl2* has a moment, but r²SCAN+rVV10 would make the whole slab a magnet. So that method ran without spin, and its energy includes rev-vdW-DF2's change with spin, of -0.02 eV. TiCpCl2* has a moment in RPBE that differs from rev-vdW-DF2's by over 2 μB, so that energy may include the slab's own magnetism.", "rev-vdW-DF2": -0.69, "r²SCAN+rVV10": -0.66, "optB88-vdW": -0.69, "RPBE": -1.27}], "agreement": {"margin": 0.05, "all methods but RPBE": {"on_each_member's_sign": {"agree": 2, "disagree": 0}, "on_each_pair's_order": {"agree": 1, "disagree": 0}}, "all methods": {"on_each_member's_sign": {"agree": 2, "disagree": 0}, "on_each_pair's_order": {"agree": 1, "disagree": 0}}, "r²SCAN+rVV10 against rev-vdW-DF2": {"on_each_member's_sign": {"agree": 2, "disagree": 0}, "on_each_pair's_order": {"agree": 1, "disagree": 0}, "mean_difference": -0.09, "mean_absolute_difference_as_percent_of_the_mean_size": 13.1, "mean_absolute_difference_in_changes_between_members_as_percent_of_their_mean_size": 53.3}, "optB88-vdW against rev-vdW-DF2": {"on_each_member's_sign": {"agree": 2, "disagree": 0}, "on_each_pair's_order": {"agree": 1, "disagree": 0}, "mean_difference": -0.005, "mean_absolute_difference_as_percent_of_the_mean_size": 0.5, "mean_absolute_difference_in_changes_between_members_as_percent_of_their_mean_size": 2.2}, "RPBE against rev-vdW-DF2": {"on_each_member's_sign": {"agree": 2, "disagree": 0}, "on_each_pair's_order": {"agree": 1, "disagree": 0}, "mean_difference": -0.605, "mean_absolute_difference_as_percent_of_the_mean_size": 66.1, "mean_absolute_difference_in_changes_between_members_as_percent_of_their_mean_size": 11.1}}}, {"quantity": "the barrier, as the rise from the reactants to the highest of them, the top and the products, in eV", "methods_and_checks": ["Plane-wave PAW DFT. rev-vdW-DF2 made the structures and vibrations, from starts that learned potentials proposed, and r²SCAN+rVV10, optB88-vdW and RPBE are single points on those structures. optB88-vdW is close kin to rev-vdW-DF2, so their agreement shows little, and RPBE has no dispersion, so it binds large fragments too weakly. A star marks what is adsorbed. Each fragment is alone in its cell on a clean face, where a film that grows is crowded and rough. Energies are electronic, with no zero-point energy unless they say so. Against 15 barriers of small molecules on Ru, Rh, Ir and NiAl, derived from measurements (three are those of functionals that match molecular beams, one of them RPBE), the mean absolute error was 0.41 eV (46% of the mean size) in rev-vdW-DF2, 0.50 (55%) in r²SCAN+rVV10, 0.35 (39%) in optB88-vdW and 0.16 (18%) in RPBE. On average rev-vdW-DF2 put the 7 from the gas 0.56 eV (77%) too low, the 5 splittings on the surface 0.29 eV (31%) too low and the 3 recombinations 0.28 eV (22%) too high. In rev-vdW-DF2, 29 differences between them of over 0.2 eV (0.87 on average) were 58% off, and 86% had the right sign. So rev-vdW-DF2 missed our pass mark (0.2 eV and 25%, with differences under 50% off and 85% right in sign). RPBE met it. Trends between faces are barely tested. No measured case had a halogen, a precursor or a large ligand, or was on Mo or a silicide. In all 26 whole reactions that were checked against tabulated enthalpies (of metal halides, carbonyls and RuO₄), all four methods put the way from the gaseous precursor to the film too far uphill, by a mean 1.6 to 1.9 eV a molecule (47% to 57% of the mean size). Their spread doesn't show this error, and how it's shared among the steps is unknown."], "members": [{"member": "Al₃Ti(110)", "note": "TiCpCl2* has a moment in r²SCAN+rVV10 that differs from rev-vdW-DF2's by over 2 μB, so that energy may include the slab's own magnetism. ", "rev-vdW-DF2": 0.96, "r²SCAN+rVV10": 1.03, "optB88-vdW": 0.94, "RPBE": 0.64}, {"member": "γ-TiAl(110)", "note": "TiCpCl2* has a moment, but r²SCAN+rVV10 would make the whole slab a magnet. So that method ran without spin, and its energy includes rev-vdW-DF2's change with spin, of -0.02 eV. TiCpCl2* has a moment in RPBE that differs from rev-vdW-DF2's by over 2 μB, so that energy may include the slab's own magnetism. ", "rev-vdW-DF2": 1.48, "r²SCAN+rVV10": 1.59, "optB88-vdW": 1.44, "RPBE": 1.25}], "agreement": {"margin": 0.05, "all methods but RPBE": {"on_each_member's_sign": {"agree": 2, "disagree": 0}, "on_each_pair's_order": {"agree": 1, "disagree": 0}}, "all methods": {"on_each_member's_sign": {"agree": 2, "disagree": 0}, "on_each_pair's_order": {"agree": 1, "disagree": 0}}, "r²SCAN+rVV10 against rev-vdW-DF2": {"on_each_member's_sign": {"agree": 2, "disagree": 0}, "on_each_pair's_order": {"agree": 1, "disagree": 0}, "mean_difference": 0.09, "mean_absolute_difference_as_percent_of_the_mean_size": 7.4, "mean_absolute_difference_in_changes_between_members_as_percent_of_their_mean_size": 7.7}, "optB88-vdW against rev-vdW-DF2": {"on_each_member's_sign": {"agree": 2, "disagree": 0}, "on_each_pair's_order": {"agree": 1, "disagree": 0}, "mean_difference": -0.03, "mean_absolute_difference_as_percent_of_the_mean_size": 2.5, "mean_absolute_difference_in_changes_between_members_as_percent_of_their_mean_size": 3.8}, "RPBE against rev-vdW-DF2": {"on_each_member's_sign": {"agree": 2, "disagree": 0}, "on_each_pair's_order": {"agree": 1, "disagree": 0}, "mean_difference": -0.275, "mean_absolute_difference_as_percent_of_the_mean_size": 22.5, "mean_absolute_difference_in_changes_between_members_as_percent_of_their_mean_size": 17.3}}}]}